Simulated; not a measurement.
{"series": "X–H + HF → X–F + H₂ (X is the site's own atom), at the dangling bond that H123 leaves in a stack of SiO₂ on Si(110), and in stacks of the same bonding, by the channel's share of Ge", "what_changes": "the channel's share of Ge", "about": "These values are gathered from the members' own records, and the series may have further members that aren't given here. A pair of members is compared in the methods that have both. The methods disagree on it if two put it in opposite orders, each by more than any stated margin, and it's otherwise too close to tell if one is within that margin. Signs are counted likewise. A percentage is null where the mean size is within the margin. Agreement between methods doesn't show that they're right.", "quantities": [{"quantity": "the barrier from the start, in eV", "methods_and_checks": ["Plane-wave PAW DFT, with waves that fade out about a cutoff of 510 eV and end at 561, the one k-point (¼, ¼, ¼) and 0.01 eV of Gaussian smearing. A learned potential proposed each route, and r²SCAN and HSE06 each relaxed its ends and its elastic band, unless a member's note says otherwise. The other hybrids are single points on HSE06's path, and the other functionals on r²SCAN's. Each member has its own lowest route, so the partner atoms can differ, as well as what the series changes. A route has a start and an end. Each is this route's own local minimum, with the reactants or the products side by side, and their lowest form can lie well under it. A site alone was relaxed once from the clean stack's structure, with no search for lower forms. Against 10 measured activation energies of H₂'s reaction with dangling bonds and of the H's loss, with zero-point terms, HSE06 was 0.35 eV off on average (16% of their size). That missed our marks, but beat predicting no change between like cases. The others' mean misses were: HISS 0.36 eV (17%), r²SCAN 0.39 eV (18%). At the Si and Ge of a channel, its barriers counted from H₂ in the gas were on average 0.33 eV too low (21%), and its energies to free an H atom 0.48 eV too high (18%). Some of the measured barriers count from H₂ dissolved in the oxide, which could move that first error by 0.1 eV (6%) either way. Those are all in Si, SiGe, SiC or SiO₂, and no other material's, passivant's or step's energy was checked."], "members": [{"member": "0%: a dangling bond on Si, backed by two O and one Si, with Si", "note": "In r²SCAN another route's end, with the products placed otherwise, lies 0.50 eV under this one's, so the barrier from there is that much higher.", "HSE06": 1.55, "HISS": 1.66, "r²SCAN": 1.45, "r²SCAN+rVV10": 1.45, "RPBE": 1.48}, {"member": "25%: a dangling bond on Si, backed by two O and one Si, with Si₀.₇₅Ge₀.₂₅", "note": "In r²SCAN another route's end, with the products placed otherwise, lies 0.50 eV under this one's, so the barrier from there is that much higher.", "HSE06": 1.55, "HISS": 1.66, "r²SCAN": 1.45, "r²SCAN+rVV10": 1.45, "RPBE": 1.48}], "agreement": {"margin": 0.05, "all methods": {"on_each_member's_sign": {"agree": 2, "disagree": 0}, "on_each_pair's_order": {"agree": 0, "disagree": 0, "too_close_to_tell": 1}}, "HISS against HSE06": {"on_each_member's_sign": {"agree": 2, "disagree": 0}, "on_each_pair's_order": {"agree": 0, "disagree": 0, "too_close_to_tell": 1}, "mean_difference": 0.11, "mean_absolute_difference_as_percent_of_the_mean_size": 7.1, "mean_absolute_difference_in_changes_between_members_as_percent_of_their_mean_size": null}, "r²SCAN against HSE06": {"on_each_member's_sign": {"agree": 2, "disagree": 0}, "on_each_pair's_order": {"agree": 0, "disagree": 0, "too_close_to_tell": 1}, "mean_difference": -0.1, "mean_absolute_difference_as_percent_of_the_mean_size": 6.5, "mean_absolute_difference_in_changes_between_members_as_percent_of_their_mean_size": null}, "r²SCAN+rVV10 against HSE06": {"on_each_member's_sign": {"agree": 2, "disagree": 0}, "on_each_pair's_order": {"agree": 0, "disagree": 0, "too_close_to_tell": 1}, "mean_difference": -0.1, "mean_absolute_difference_as_percent_of_the_mean_size": 6.5, "mean_absolute_difference_in_changes_between_members_as_percent_of_their_mean_size": null}, "RPBE against HSE06": {"on_each_member's_sign": {"agree": 2, "disagree": 0}, "on_each_pair's_order": {"agree": 0, "disagree": 0, "too_close_to_tell": 1}, "mean_difference": -0.07, "mean_absolute_difference_as_percent_of_the_mean_size": 4.5, "mean_absolute_difference_in_changes_between_members_as_percent_of_their_mean_size": null}}}, {"quantity": "the reverse barrier, in eV", "methods_and_checks": ["Plane-wave PAW DFT, with waves that fade out about a cutoff of 510 eV and end at 561, the one k-point (¼, ¼, ¼) and 0.01 eV of Gaussian smearing. A learned potential proposed each route, and r²SCAN and HSE06 each relaxed its ends and its elastic band, unless a member's note says otherwise. The other hybrids are single points on HSE06's path, and the other functionals on r²SCAN's. Each member has its own lowest route, so the partner atoms can differ, as well as what the series changes. A route has a start and an end. Each is this route's own local minimum, with the reactants or the products side by side, and their lowest form can lie well under it. A site alone was relaxed once from the clean stack's structure, with no search for lower forms. Against 10 measured activation energies of H₂'s reaction with dangling bonds and of the H's loss, with zero-point terms, HSE06 was 0.35 eV off on average (16% of their size). That missed our marks, but beat predicting no change between like cases. The others' mean misses were: HISS 0.36 eV (17%), r²SCAN 0.39 eV (18%). At the Si and Ge of a channel, its barriers counted from H₂ in the gas were on average 0.33 eV too low (21%), and its energies to free an H atom 0.48 eV too high (18%). Some of the measured barriers count from H₂ dissolved in the oxide, which could move that first error by 0.1 eV (6%) either way. Those are all in Si, SiGe, SiC or SiO₂, and no other material's, passivant's or step's energy was checked."], "members": [{"member": "0%: a dangling bond on Si, backed by two O and one Si, with Si", "note": "In r²SCAN another route's end, with the products placed otherwise, lies 0.50 eV under this one's, so the barrier from there is that much higher.", "HSE06": 2.06, "HISS": 2.25, "r²SCAN": 2.06, "r²SCAN+rVV10": 2.06, "RPBE": 1.81}, {"member": "25%: a dangling bond on Si, backed by two O and one Si, with Si₀.₇₅Ge₀.₂₅", "note": "In r²SCAN another route's end, with the products placed otherwise, lies 0.50 eV under this one's, so the barrier from there is that much higher.", "HSE06": 2.06, "HISS": 2.25, "r²SCAN": 2.07, "r²SCAN+rVV10": 2.07, "RPBE": 1.82}], "agreement": {"margin": 0.05, "all methods": {"on_each_member's_sign": {"agree": 2, "disagree": 0}, "on_each_pair's_order": {"agree": 0, "disagree": 0, "too_close_to_tell": 1}}, "HISS against HSE06": {"on_each_member's_sign": {"agree": 2, "disagree": 0}, "on_each_pair's_order": {"agree": 0, "disagree": 0, "too_close_to_tell": 1}, "mean_difference": 0.19, "mean_absolute_difference_as_percent_of_the_mean_size": 9.2, "mean_absolute_difference_in_changes_between_members_as_percent_of_their_mean_size": null}, "r²SCAN against HSE06": {"on_each_member's_sign": {"agree": 2, "disagree": 0}, "on_each_pair's_order": {"agree": 0, "disagree": 0, "too_close_to_tell": 1}, "mean_difference": 0.005, "mean_absolute_difference_as_percent_of_the_mean_size": 0.2, "mean_absolute_difference_in_changes_between_members_as_percent_of_their_mean_size": null}, "r²SCAN+rVV10 against HSE06": {"on_each_member's_sign": {"agree": 2, "disagree": 0}, "on_each_pair's_order": {"agree": 0, "disagree": 0, "too_close_to_tell": 1}, "mean_difference": 0.005, "mean_absolute_difference_as_percent_of_the_mean_size": 0.2, "mean_absolute_difference_in_changes_between_members_as_percent_of_their_mean_size": null}, "RPBE against HSE06": {"on_each_member's_sign": {"agree": 2, "disagree": 0}, "on_each_pair's_order": {"agree": 0, "disagree": 0, "too_close_to_tell": 1}, "mean_difference": -0.245, "mean_absolute_difference_as_percent_of_the_mean_size": 11.9, "mean_absolute_difference_in_changes_between_members_as_percent_of_their_mean_size": null}}}, {"quantity": "the reaction energy, in eV", "methods_and_checks": ["Plane-wave PAW DFT, with waves that fade out about a cutoff of 510 eV and end at 561, the one k-point (¼, ¼, ¼) and 0.01 eV of Gaussian smearing. A learned potential proposed each route, and r²SCAN and HSE06 each relaxed its ends and its elastic band, unless a member's note says otherwise. The other hybrids are single points on HSE06's path, and the other functionals on r²SCAN's. Each member has its own lowest route, so the partner atoms can differ, as well as what the series changes. A route has a start and an end. Each is this route's own local minimum, with the reactants or the products side by side, and their lowest form can lie well under it. A site alone was relaxed once from the clean stack's structure, with no search for lower forms. Against 10 measured activation energies of H₂'s reaction with dangling bonds and of the H's loss, with zero-point terms, HSE06 was 0.35 eV off on average (16% of their size). That missed our marks, but beat predicting no change between like cases. The others' mean misses were: HISS 0.36 eV (17%), r²SCAN 0.39 eV (18%). At the Si and Ge of a channel, its barriers counted from H₂ in the gas were on average 0.33 eV too low (21%), and its energies to free an H atom 0.48 eV too high (18%). Some of the measured barriers count from H₂ dissolved in the oxide, which could move that first error by 0.1 eV (6%) either way. Those are all in Si, SiGe, SiC or SiO₂, and no other material's, passivant's or step's energy was checked."], "members": [{"member": "0%: a dangling bond on Si, backed by two O and one Si, with Si", "note": "In r²SCAN another route's end, with the products placed otherwise, lies 0.50 eV under this one's, so the barrier from there is that much higher.", "HSE06": -0.5, "HISS": -0.59, "r²SCAN": -0.61, "r²SCAN+rVV10": -0.61, "RPBE": -0.33}, {"member": "25%: a dangling bond on Si, backed by two O and one Si, with Si₀.₇₅Ge₀.₂₅", "note": "In r²SCAN another route's end, with the products placed otherwise, lies 0.50 eV under this one's, so the barrier from there is that much higher.", "HSE06": -0.51, "HISS": -0.6, "r²SCAN": -0.62, "r²SCAN+rVV10": -0.62, "RPBE": -0.34}], "agreement": {"margin": 0.05, "all methods": {"on_each_member's_sign": {"agree": 2, "disagree": 0}, "on_each_pair's_order": {"agree": 0, "disagree": 0, "too_close_to_tell": 1}}, "HISS against HSE06": {"on_each_member's_sign": {"agree": 2, "disagree": 0}, "on_each_pair's_order": {"agree": 0, "disagree": 0, "too_close_to_tell": 1}, "mean_difference": -0.09, "mean_absolute_difference_as_percent_of_the_mean_size": 17.8, "mean_absolute_difference_in_changes_between_members_as_percent_of_their_mean_size": null}, "r²SCAN against HSE06": {"on_each_member's_sign": {"agree": 2, "disagree": 0}, "on_each_pair's_order": {"agree": 0, "disagree": 0, "too_close_to_tell": 1}, "mean_difference": -0.11, "mean_absolute_difference_as_percent_of_the_mean_size": 21.8, "mean_absolute_difference_in_changes_between_members_as_percent_of_their_mean_size": null}, "r²SCAN+rVV10 against HSE06": {"on_each_member's_sign": {"agree": 2, "disagree": 0}, "on_each_pair's_order": {"agree": 0, "disagree": 0, "too_close_to_tell": 1}, "mean_difference": -0.11, "mean_absolute_difference_as_percent_of_the_mean_size": 21.8, "mean_absolute_difference_in_changes_between_members_as_percent_of_their_mean_size": null}, "RPBE against HSE06": {"on_each_member's_sign": {"agree": 2, "disagree": 0}, "on_each_pair's_order": {"agree": 0, "disagree": 0, "too_close_to_tell": 1}, "mean_difference": 0.17, "mean_absolute_difference_as_percent_of_the_mean_size": 33.7, "mean_absolute_difference_in_changes_between_members_as_percent_of_their_mean_size": null}}}, {"quantity": "the top's height over the separated reactants, with the site neutral, any molecule in the gas and any carrier at the band edge of the material that each member names, in eV", "methods_and_checks": ["Plane-wave PAW DFT, with waves that fade out about a cutoff of 510 eV and end at 561, the one k-point (¼, ¼, ¼) and 0.01 eV of Gaussian smearing. A learned potential proposed each route, and r²SCAN and HSE06 each relaxed its ends and its elastic band, unless a member's note says otherwise. The other hybrids are single points on HSE06's path, and the other functionals on r²SCAN's. Each member has its own lowest route, so the partner atoms can differ, as well as what the series changes. A route has a start and an end. Each is this route's own local minimum, with the reactants or the products side by side, and their lowest form can lie well under it. A site alone was relaxed once from the clean stack's structure, with no search for lower forms. Against 10 measured activation energies of H₂'s reaction with dangling bonds and of the H's loss, with zero-point terms, HSE06 was 0.35 eV off on average (16% of their size). That missed our marks, but beat predicting no change between like cases. The others' mean misses were: HISS 0.36 eV (17%), r²SCAN 0.39 eV (18%). At the Si and Ge of a channel, its barriers counted from H₂ in the gas were on average 0.33 eV too low (21%), and its energies to free an H atom 0.48 eV too high (18%). Some of the measured barriers count from H₂ dissolved in the oxide, which could move that first error by 0.1 eV (6%) either way. Those are all in Si, SiGe, SiC or SiO₂, and no other material's, passivant's or step's energy was checked."], "members": [{"member": "0%: a dangling bond on Si, backed by two O and one Si, with Si", "note": "In r²SCAN another route's end, with the products placed otherwise, lies 0.50 eV under this one's, so the barrier from there is that much higher.", "HSE06": 1.34, "HISS": 1.4, "r²SCAN": 1.07, "r²SCAN+rVV10": 0.92, "RPBE": 1.57}, {"member": "25%: a dangling bond on Si, backed by two O and one Si, with Si₀.₇₅Ge₀.₂₅", "note": "In r²SCAN another route's end, with the products placed otherwise, lies 0.50 eV under this one's, so the barrier from there is that much higher.", "HSE06": 1.34, "HISS": 1.4, "r²SCAN": 1.07, "r²SCAN+rVV10": 0.92, "RPBE": 1.58}], "agreement": {"margin": 0.05, "all methods": {"on_each_member's_sign": {"agree": 2, "disagree": 0}, "on_each_pair's_order": {"agree": 0, "disagree": 0, "too_close_to_tell": 1}}, "HISS against HSE06": {"on_each_member's_sign": {"agree": 2, "disagree": 0}, "on_each_pair's_order": {"agree": 0, "disagree": 0, "too_close_to_tell": 1}, "mean_difference": 0.06, "mean_absolute_difference_as_percent_of_the_mean_size": 4.5, "mean_absolute_difference_in_changes_between_members_as_percent_of_their_mean_size": null}, "r²SCAN against HSE06": {"on_each_member's_sign": {"agree": 2, "disagree": 0}, "on_each_pair's_order": {"agree": 0, "disagree": 0, "too_close_to_tell": 1}, "mean_difference": -0.27, "mean_absolute_difference_as_percent_of_the_mean_size": 20.1, "mean_absolute_difference_in_changes_between_members_as_percent_of_their_mean_size": null}, "r²SCAN+rVV10 against HSE06": {"on_each_member's_sign": {"agree": 2, "disagree": 0}, "on_each_pair's_order": {"agree": 0, "disagree": 0, "too_close_to_tell": 1}, "mean_difference": -0.42, "mean_absolute_difference_as_percent_of_the_mean_size": 31.3, "mean_absolute_difference_in_changes_between_members_as_percent_of_their_mean_size": null}, "RPBE against HSE06": {"on_each_member's_sign": {"agree": 2, "disagree": 0}, "on_each_pair's_order": {"agree": 0, "disagree": 0, "too_close_to_tell": 1}, "mean_difference": 0.235, "mean_absolute_difference_as_percent_of_the_mean_size": 17.5, "mean_absolute_difference_in_changes_between_members_as_percent_of_their_mean_size": null}}}, {"quantity": "the reaction energy between the separated reactants and products, in eV", "methods_and_checks": ["Plane-wave PAW DFT, with waves that fade out about a cutoff of 510 eV and end at 561, the one k-point (¼, ¼, ¼) and 0.01 eV of Gaussian smearing. A learned potential proposed each route, and r²SCAN and HSE06 each relaxed its ends and its elastic band, unless a member's note says otherwise. The other hybrids are single points on HSE06's path, and the other functionals on r²SCAN's. Each member has its own lowest route, so the partner atoms can differ, as well as what the series changes. A route has a start and an end. Each is this route's own local minimum, with the reactants or the products side by side, and their lowest form can lie well under it. A site alone was relaxed once from the clean stack's structure, with no search for lower forms. Against 10 measured activation energies of H₂'s reaction with dangling bonds and of the H's loss, with zero-point terms, HSE06 was 0.35 eV off on average (16% of their size). That missed our marks, but beat predicting no change between like cases. The others' mean misses were: HISS 0.36 eV (17%), r²SCAN 0.39 eV (18%). At the Si and Ge of a channel, its barriers counted from H₂ in the gas were on average 0.33 eV too low (21%), and its energies to free an H atom 0.48 eV too high (18%). Some of the measured barriers count from H₂ dissolved in the oxide, which could move that first error by 0.1 eV (6%) either way. Those are all in Si, SiGe, SiC or SiO₂, and no other material's, passivant's or step's energy was checked."], "members": [{"member": "0%: a dangling bond on Si, backed by two O and one Si, with Si", "note": "In r²SCAN another route's end, with the products placed otherwise, lies 0.50 eV under this one's, so the barrier from there is that much higher.", "HSE06": -1.3, "HISS": -1.37, "r²SCAN": -1.53, "r²SCAN+rVV10": -1.58, "RPBE": -1.18}, {"member": "25%: a dangling bond on Si, backed by two O and one Si, with Si₀.₇₅Ge₀.₂₅", "note": "In r²SCAN another route's end, with the products placed otherwise, lies 0.50 eV under this one's, so the barrier from there is that much higher.", "HSE06": -1.31, "HISS": -1.37, "r²SCAN": -1.53, "r²SCAN+rVV10": -1.58, "RPBE": -1.19}], "agreement": {"margin": 0.05, "all methods": {"on_each_member's_sign": {"agree": 2, "disagree": 0}, "on_each_pair's_order": {"agree": 0, "disagree": 0, "too_close_to_tell": 1}}, "HISS against HSE06": {"on_each_member's_sign": {"agree": 2, "disagree": 0}, "on_each_pair's_order": {"agree": 0, "disagree": 0, "too_close_to_tell": 1}, "mean_difference": -0.065, "mean_absolute_difference_as_percent_of_the_mean_size": 5.0, "mean_absolute_difference_in_changes_between_members_as_percent_of_their_mean_size": null}, "r²SCAN against HSE06": {"on_each_member's_sign": {"agree": 2, "disagree": 0}, "on_each_pair's_order": {"agree": 0, "disagree": 0, "too_close_to_tell": 1}, "mean_difference": -0.225, "mean_absolute_difference_as_percent_of_the_mean_size": 17.2, "mean_absolute_difference_in_changes_between_members_as_percent_of_their_mean_size": null}, "r²SCAN+rVV10 against HSE06": {"on_each_member's_sign": {"agree": 2, "disagree": 0}, "on_each_pair's_order": {"agree": 0, "disagree": 0, "too_close_to_tell": 1}, "mean_difference": -0.275, "mean_absolute_difference_as_percent_of_the_mean_size": 21.1, "mean_absolute_difference_in_changes_between_members_as_percent_of_their_mean_size": null}, "RPBE against HSE06": {"on_each_member's_sign": {"agree": 2, "disagree": 0}, "on_each_pair's_order": {"agree": 0, "disagree": 0, "too_close_to_tell": 1}, "mean_difference": 0.12, "mean_absolute_difference_as_percent_of_the_mean_size": 9.2, "mean_absolute_difference_in_changes_between_members_as_percent_of_their_mean_size": null}}}]}